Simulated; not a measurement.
{"property": "binding of a point defect to a dislocation", "host": "Ge", "host_structure": "diamond-cubic", "dislocation": "90° Shockley partial", "burgers_vector": "1/6⟨112⟩, 2.32 Å long", "line": "⟨110⟩", "glide_plane": "{111}", "form": "glide set, with the single-period reconstruction, which in r²SCAN lies 0.05 eV/Å above the lowest form found", "defect": "interstitial C", "series": ["Interstitials at the 90° Shockley partial (single period) in Ge, by defect", "Interstitial C at the dislocations of Ge, by dislocation", "Interstitial C at the 90° Shockley partial (single period) in diamond-cubic elements, by host"], "definition": "The defect's energy in the perfect crystal less that at its best place found at the core, each over the same cell without it, so that a positive value means attraction. The defect is defined by the atoms added and removed, and may take any shape. The main value has the Fermi level at the middle of each method's own gap, and on each side the charge that HSE06 makes stable there, among those found. The cores' own bands keep their filling.", "cell": "A periodic cell of 576 atoms, 16.1 Å long along the line, has two straight dislocations of opposite sign, joined by a ribbon of intrinsic stacking fault. Each lies 20 Å from the nearest other, and the cell was strained to cancel its mean stress, except along the line. One dislocation takes the defect.", "method": "Plane-wave PAW DFT in our DFT code, at 0 K, with no vibrations or spin–orbit coupling. Every run has a cutoff of 330 eV (the middle of its fade, and below the program's default for many elements), with our DFT code's larger frozen core for Ge, and Gaussian smearing of 0.01 eV. r²SCAN relaxed the structures, at its own lattice. The values in HSE06 and a dielectric-dependent r²SCAN hybrid (5.6% exact exchange, which is 1/ε∞ in r²SCAN) are single points on those. Each supercell's energy follows our DFT code's search for lower electronic states, magnetic ones included. The reference is a perfect supercell of 576 atoms with the same length along the line. Forces are under 0.02 eV/Å, at the k-point (¼, ¼, ¼). Charged cells have Kumagai and Oba's correction, with r²SCAN's static permittivity (a mean of 17.7), and the two cells are aligned by the potential at the atoms farthest from the cores. A charge counts only where our own test finds its carriers bound to the defect, and not spread through the cell or along a core. A carrier that only a hybrid's own relaxation would trap is missed.", "search": "At the core the learned potential PET-MAD made 96 relaxations, from unlike hollows and other places and from random leaps. At each charge of the main search another learned potential relaxed 76 starts. In 88 more in all, the interstitial had changed places with a near atom. DFT relaxed 10 structures: the lowest of those, and at other charges its own lowest. The perfect crystal was searched likewise, with 4 in DFT.", "known_errors": "This kind of calculation missed its small check against measurements. In Si, r²SCAN binds neutral O 44% and neutral B 90% more strongly than measured, and neutral Au 53% more weakly, though measurements average over sites. A weaker check of sites, mostly against images of nitride alloys, passed with 9 of 10: in eight cases in GaN, AlN and diamond (four from one experiment) r²SCAN puts the solute on the observed side of the core, as its size alone would, and in GaN it picks the dislocation that gathers more Al, but not the one that gathers more Mg. Binding energies in other hosts, and the charge levels, are unchecked. In 15 repeats, a cell with 1.8 times the atoms changed r²SCAN's binding by 0.025 eV (3%) on average, and by up to 0.08 eV (20%) for a charged dopant in GaAs. In 5, a longer line changed it by 0.016 eV (1%) on average. In 29 random cases, two searches from different seeds, one twice as wide and neither with exchanges of atoms, gave main values within 0.05 eV in 25. For a vacancy and an interstitial in SiC they differed by 0.6 and 0.7 eV (19 and 66%). In 6 cases the energy at some charge differed by over 0.1 eV, so the other charges and the levels are less sure. On 67 bindings in 14 semiconductors, r²SCAN in VASP differed by 0.024 eV (2%) on average, and at most by 0.18 eV (43%), for Cu in InP. That leaves out five in which VASP ended in another spin state, and those in which it gave no value. In 58 tests of r²SCAN, PBEsol and RPBE on small cells, these settings gave forces within 0.5% of those at 600 eV with the default cores.", "doubts": ["Some of these results are doubtful; see the notes after them."], "charge": {"at_the_core": -1, "in_the_perfect_crystal": 0}, "binding_energy_eV": {"r²SCAN": 2.6, "HSE06": 2.59, "dielectric-dependent r²SCAN hybrid": 2.65}, "agreement": "All find attraction. They span 0.06 eV, or 2% of their mean size.", "by_charge": {"+1": {"r²SCAN at the core": "not calculated", "r²SCAN in the perfect crystal": "3 Ge at 1.86–1.95 Å, 1.0 μB"}, "0": {"r²SCAN at the core": "3 Ge at 1.86–1.92 Å, 0.0 μB, and metastable, as freeing carriers to a band gains 0.71 eV", "r²SCAN in the perfect crystal": "3 Ge at 1.83–1.92 Å, 0.0 μB"}, "−1": {"r²SCAN at the core": "3 Ge at 1.91–1.94 Å, 1.0 μB", "r²SCAN in the perfect crystal": "3 Ge at 1.86–1.89 Å, 1.0 μB, and metastable, as freeing carriers to a band gains 0.11 eV"}, "−2": {"r²SCAN at the core": "3 Ge at 1.88–1.91 Å, 0.0 μB, but not stable while the clean core is neutral, so the core itself may hold these carriers", "r²SCAN in the perfect crystal": "not calculated"}}, "charge_levels": {"about": "Transitions between the charges that count, in eV above the perfect crystal's valence edge, so with no shallow, hydrogen-like ones. HSE06 has only the charges that r²SCAN makes stable, or nearly so, in or near its gap, at the core or in the crystal. The core's are given only within the window in which the clean core stays neutral, as judged by the clean array's bands and by opening a bond to trap two carriers.", "r²SCAN": {"crystal's_gap": 0.34, "in_the_perfect_crystal": {"+1/0": 0.17}, "window": [0.02, 0.25], "at_the_core": "none found", "binding_eV_with_the_Fermi_level_at_the_window's_ends": [2.3, 2.68]}, "HSE06": {"crystal's_gap": 0.77, "in_the_perfect_crystal": {"+1/0": 0.32, "0/−1": 0.7}, "window": [0.04, 0.61], "at_the_core": "none found", "binding_eV_with_the_Fermi_level_at_the_window's_ends": [1.96, 2.81]}}, "by_place": {"about": "r²SCAN's binding at each unlike place that it relaxed, with the charge 0 there and in the perfect crystal. It leaves out 2 where the defect didn't hold that charge or the other dislocation changed, which may be lower.", "columns": ["x from the core's middle (Å)", "y", "the clean site's volume (% over the crystal's)", "nearest atoms", "binding (eV)"], "rows": [[-2.6, -0.7, -0.2, "3 Ge at 1.86–1.92 Å", 1.72], [3.0, -0.4, 1.0, "3 Ge at 1.85–1.90 Å", 1.55]]}, "structures_in_r²SCAN": {"about": "Of the main states. Atoms are given in Å from the guest, with z along the line, and at the core y normal to {111}. The crystal's nearest neighbours are 2.46 Å apart. An interstitial's clean site is the six nearest atoms of the clean cell. A Löwdin charge depends on its basis, and suits only a comparison of the two places.", "clean_core": {"period_ang": 4.02, "in_8.03_ang_of_line": {"rings_of_3_4_5_or_7_atoms": {"5": 2, "7": 6}, "atoms_without_their_four_usual_neighbours": {}}, "shortest_and_longest_bonds_ang": {"Ge–Ge": [2.4, 2.56]}, "least_and_greatest_bond_angle_deg": [96, 134]}, "at_the_core": {"ang_from_the_core's_middle": 0.8, "side": "level with its middle", "clean_site's_Voronoi_volume_percent_over_the_crystal's": 0.2, "electron's_potential_energy_at_the_clean_site_over_the_far_atoms'_eV": 0.03, "nearest_atoms": "3 Ge at 1.91–1.94 Å", "host_atoms_that_moved_over_0.3_bonds": 1, "Lowdin_charge_e": -0.63, "moment_added_to_the_cell_muB": 1.0, "guest's_Hirshfeld_moment_muB": 0.47, "charge_correction_eV": 0.04, "atoms": ["C 0.00 0.00 0.00", "Ge 0.42 -0.49 -1.80", "Ge 1.39 0.58 1.19", "Ge -1.84 -0.35 0.52", "Ge 1.11 -2.81 -1.37", "Ge -2.97 0.55 -1.43", "Ge 1.30 3.04 0.83", "Ge 0.62 -0.38 3.35", "Ge -2.14 -2.79 0.66", "Ge -1.67 -0.46 -3.26", "Ge -2.85 0.58 2.56", "Ge 1.89 0.62 -3.34", "Ge 0.03 3.71 -1.23", "Ge 3.90 -0.20 0.86", "Ge -2.44 2.99 -1.31", "Ge 1.11 -2.74 2.82", "Ge -1.12 -3.71 -1.34", "Ge 2.20 -3.48 0.74"]}, "in_the_perfect_crystal": {"nearest_atoms": "3 Ge at 1.83–1.92 Å", "host_atoms_that_moved_over_0.3_bonds": 0, "Lowdin_charge_e": -0.85, "moment_added_to_the_cell_muB": 0.0, "relaxation_volume_from_the_cell's_pressure_ang3": 12.7, "atoms": ["C 0.00 0.00 0.00", "Ge -1.48 1.04 0.27", "Ge 1.51 1.14 0.32", "Ge -0.57 -1.80 0.32", "Ge 0.32 -2.73 -1.74", "Ge 2.68 0.61 -1.74", "Ge -2.33 1.65 -1.87", "Ge 0.32 -2.70 2.40", "Ge 2.65 0.60 2.40", "Ge 2.61 -1.85 -1.71", "Ge -2.25 1.59 2.49", "Ge -0.92 0.65 -3.64", "Ge 1.31 3.70 0.33", "Ge -3.06 -2.47 0.33", "Ge 2.62 -1.85 2.38", "Ge 1.41 1.46 -3.66", "Ge -0.91 -1.82 -3.66"]}}, "notes_on_the_results": {"doubts": ["With the guest taken out again, the dislocation relaxed up to 0.39 eV below the clean cell in r²SCAN. In every method such a fall is taken off the binding of each state whose core has changed in that way, which the main one's hasn't. A state that is only about halfway there is unsure by the whole fall, and a level includes any difference between its two charges' falls.", "Our DFT code warned of gap_may_close in HSE06 and the dielectric-dependent r²SCAN hybrid."]}, "run_times": ["r²SCAN relaxation of the host alone in the dipole's cell, with a search for lower electronic states, in our DFT code (576 atoms): 386 s on 32 vCPUs (AMD EPYC).", "a search of a defect's sites and shapes, with the learned potential PET-MAD, 2 runs (576 atoms): 329 to 441 s each on 16 vCPUs (AMD EPYC, Intel Xeon).", "r²SCAN relaxation of the defect in the dipole's cell, with a search for lower electronic states, in our DFT code, 10 runs (577 atoms): 35 to 115 s each on one H100.", "relaxations with a learned potential, and not DFT, 15 runs (577 atoms): 5 to 35 s each on one shared H100.", "r²SCAN relaxation of the host after the guest has left, in the dipole's cell, with a search for lower electronic states, in our DFT code, 4 runs (576 atoms): 30 to 32 s each on one H100.", "HSE06 single point of the defect in the dipole's cell, with a search for lower electronic states, in our DFT code, 2 runs (577 atoms): 54 to 61 s each on one H100.", "HSE06 single point of the host alone in the dipole's cell, with a search for lower electronic states, in our DFT code (576 atoms): 48 s on one H200.", "r²SCAN relaxation of carriers that the clean core traps, in the dipole's cell, with a search for lower electronic states, in our DFT code, 2 runs (576 atoms): 402 to 1,248 s each on 32 vCPUs (AMD EPYC).", "dielectric-dependent r²SCAN hybrid single point of the defect in the dipole's cell, with a search for lower electronic states, in our DFT code (577 atoms): 65 s on one H100.", "dielectric-dependent r²SCAN hybrid single point of the host alone in the dipole's cell, with a search for lower electronic states, in our DFT code (576 atoms): 57 s on one H200.", "r²SCAN relaxation of the host alone in the perfect supercell, with a search for lower electronic states, in our DFT code (576 atoms): 359 s on 32 vCPUs (AMD EPYC).", "r²SCAN relaxation of the defect in the perfect supercell, with a search for lower electronic states, in our DFT code, 4 runs (577 atoms): 35 to 69 s each on one H100.", "HSE06 single point of the defect in the perfect supercell, with a search for lower electronic states, in our DFT code, 3 runs (577 atoms): 53 to 55 s each on one H100.", "HSE06 single point of the host alone in the perfect supercell, with a search for lower electronic states, in our DFT code (576 atoms): 46 s on one H200.", "dielectric-dependent r²SCAN hybrid single point of the defect in the perfect supercell, with a search for lower electronic states, in our DFT code (577 atoms): 65 s on one H100.", "dielectric-dependent r²SCAN hybrid single point of the host alone in the perfect supercell, with a search for lower electronic states, in our DFT code (576 atoms): 62 s on one H200."]}